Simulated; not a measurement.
{"formula": "Cd4As2Br3", "space_group": "Pa-3", "property": "relaxed structure and ground state", "method": {"name": "PBE0", "program": "dft", "in_general": "The crystal is relaxed with density functional theory in a plane-wave PAW code, using PBE0, a hybrid functional with a quarter of exact exchange, with spin. DFT starts from a learned potential's guess (PET-MAD or PET-OMat) where that lies near the starting structure, and from the starting structure too where the guess goes far. A few collinear magnetic orders are tried wherever a moment survives, and the relaxation keeps the starting symmetry unless such an order lowers it. All this is at 0 K, for perfectly ordered crystals, without zero-point energy, spin–orbit coupling, a Hubbard U or long-range dispersion forces. Here r²SCAN relaxes each crystal first and searches its magnetic orders. PBE0 then relaxes it again on a coarser k-mesh, and its energy is corrected to the usual mesh by the change that r²SCAN shows between the two. In HSE06, where we tested it, that leaves an error of about 2 meV per atom in an insulator, and up to 20 in a metal. Where both functionals give a crystal no moments and a gap of over 0.15 eV, and r²SCAN shows that the coarser mesh displaces its structure, that is corrected in the same way.", "caveats": ["PBE0 is meant for wide gaps. In our tests, those that it put under 5 eV were 0.5 eV too wide on average, though ZnO's and AgCl's were a little too narrow."]}, "structure": {"cell": {"a": 12.845}, "sites": [["Cd", "8c", 0.2242, 0.2242, 0.2242], ["Cd", "24d", 0.0112, 0.7497, 0.4675], ["As", "8c", 0.1089, 0.1089, 0.1089], ["As", "8c", 0.4459, 0.4459, 0.4459], ["Br", "24d", 0.0719, 0.7258, 0.6801]], "relaxed_in": "PBE0", "starting_structure": "a measured one from the Crystallography Open Database", "before_relaxation": {"space_group": "Pa-3", "cell": {"a": 12.625}, "sites": [["Cd", "8c", 0.2197, 0.2197, 0.2197], ["Cd", "24d", 0.0124, 0.7491, 0.4737], ["As", "8c", 0.1024, 0.1024, 0.1024], ["As", "8c", 0.4452, 0.4452, 0.4452], ["Br", "24d", 0.0683, 0.738, 0.6875]]}}, "values": {"volume_Å3_per_atom": 29.44, "density_g_per_cm3": 5.26, "formation_energy_eV_per_atom": -0.622, "band_gap_eV": 2.47, "least_direct_gap_eV": 2.47, "magnetic_order": "none"}, "measured": ["Measured at 150 K: a = 12.625 Å (Kars et al., Acta Crystallographica E, 2014; COD 2239407). The relaxed volume is 5.3% larger. In the measured cell, the relaxed fractional coordinates put every atom within 0.19 Å of its measured place."], "notes_on_the_results": {"notes": ["Relaxed Cd₄As₂Br₃: space group Pa-3, 72 atoms in the primitive cell, 29.44 Å³ per atom, 5.26 g/cm³", "Neighbours: Cd1 has 1 As at 2.57 Å and 3 Br at 2.76 Å [CdAsBr₃, with angles of 91 and 124°]. Cd2 has 2 As at 2.57 and 2.59 Å (140° apart) and 2 Br at 2.86 and 2.94 Å [CdAs₂Br₂, with angles of 83 to 140°]. As1 has 4 Cd at 2.57 Å. As2 has 1 As at 2.41 Å and 3 Cd at 2.59 Å. Br has 3 Cd (1 at 2.76, 1 at 2.86 and 1 at 2.94 Å). The shortest Cd–Cd distance is 3.91 Å.", "Formation energy: −0.622 eV per atom, from hcp Cd (space group P6_3/mmc), grey As (space group R-3m) and solid Br₂ (space group Cmce).", "Magnetism: no moments.", "r²SCAN had relaxed the crystal to 28.75 Å³ per atom.", "Band gap (PBE0): 2.47 eV, direct, at Γ. On this structure r²SCAN's gap is 1.43 eV, and direct. PBE0 is meant for wide gaps. In our tests, those that it put under 5 eV were 0.5 eV too wide on average, though ZnO's and AgCl's were a little too narrow."]}, "run_times": {"this_calculation": ["The learned potential PET-MAD, first guess at the structure, which DFT may not use (72 atoms): 17 s on 4 vCPUs (AMD EPYC).", "r²SCAN single point, 3 runs (72 atoms): from 32 s (16 k-points) to 35 s (3×3×3 k-mesh) on 16 vCPUs, summing to 1.7 min.", "r²SCAN single point (72 atoms, 1 k-point): 29 s on 4 vCPUs (Intel Xeon).", "r²SCAN relaxation (72 atoms, 4 k-points, 4 steps): 50 s on 16 vCPUs (Intel Xeon).", "PBE0 relaxation (72 atoms, 1 k-point, 7 steps): 67 s on 32 vCPUs (AMD EPYC).", "r²SCAN single point with band energies, 2 runs (72 atoms, 4 k-points): 31 s (bands at 6 k-points) and 84 s (bands at 2 k-points) on 16 vCPUs.", "PBE0 single point (72 atoms, 4 k-points): 3.3 min on 32 vCPUs (Intel Xeon).", "Together these used 3.6 vCPU-hours."]}}